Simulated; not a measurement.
{"formula": "Na2LiCe3S6", "space_group": "C2/m", "property": "effective masses", "method": {"name": "r²SCAN without spin–orbit coupling or phonons, as the bare bands' conductivity masses, averaged over each edge's carriers at 300 K", "program": "The DFT code and BoltzTraP2 26.3.1"}, "notes": ["A carrier's mass is the harmonic mean over directions.", "The distance to the next band is the least at one k-point, among the states within 0.1 eV of the edge.", "A density-of-states mass is that of one band with both spins which would hold as many carriers.", "The moments are held in their order, which a real crystal may have lost at 300 K. Another order, even of nearly the same energy, can halve or double a heavy mass.", "Values are capped at 50 mₑ. A heavier mass is only rough, and the interpolation's noise can make it far too light.", "Coordinates of k are in the reciprocal axes of the conventional cell.", "The remaining notes are on the crystal's structure and ground state.", "r²SCAN leaves the 4f electron of trivalent Ce at the Fermi level, which can make an insulator a metal. A partly filled 4f shell has several states in r²SCAN, and a calculation can end in one that is up to 0.1 eV per atom above the lowest.", "Beside the open 4f shell of trivalent Ce, Eu or Yb, the gap in r²SCAN usually opens at the 4f levels, and was 4 to 8 times too narrow in our tests on five oxides.", "r²SCAN can choose the wrong magnetic order, or give one to a crystal that really has none."], "caution": "Some of these results are doubtful; see the notes after them.", "values": {"electron_mass_mₑ": 3.1, "electron_masses_by_direction_mₑ": {"normal to the ab plane": 2.2, "along a": 3.6, "along b": 3.9}, "electron_density_of_states_mass_mₑ": 3.5, "effective_density_of_conduction_states_at_300_K_per_cm3": 1.6e+20, "conduction_bottom_at": "zone-boundary point k = (0.5, 0.5, −0.5)", "distance_to_the_next_conduction_band_of_its_spin_eV": 0.0, "distance_to_the_conduction_bottom_of_the_other_spin_eV": 0.2, "hole_mass_mₑ": 29, "hole_masses_by_direction_mₑ": {"along b": 20, "along a": 20, "normal to the ab plane": "over 50"}, "hole_density_of_states_mass_mₑ": 22, "effective_density_of_valence_states_at_300_K_per_cm3": 2.5e+21, "valence_top_at": "zone-boundary point k = (0, 0, 0.5)", "distance_to_the_next_valence_band_of_its_spin_eV": 0.0, "distance_to_the_valence_top_of_the_other_spin_eV": 2.02}, "structure": {"cell": {"a": 7.193, "b": 12.457, "c": 6.91, "beta": 110.31}, "sites": [["Na", "4g", 0, 0.3335, 0], ["Li", "2a", 0, 0, 0], ["Ce", "2d", 0, 0.5, 0.5], ["Ce", "4h", 0, 0.1669, 0.5], ["S", "4i", 0.2427, 0, 0.741], ["S", "8j", 0.2492, 0.3354, 0.7412]], "relaxed_in": "r²SCAN", "starting_structure": "a calculated one from the Alexandria database"}, "ground_state": {"method": "r²SCAN", "program": "dft", "energy_above_hull_meV_per_atom": 19, "magnetic_order": "ferromagnetic", "kind_of_order_is_decided_in_this_method": false}, "notes_on_the_results": {"notes": ["Holes, whose edge lies at the zone-boundary point k = (0, 0, 0.5): 20.0 mₑ along b, 20.2 along a and 330 normal to the ab plane, with a harmonic mean of 29.3. Their density-of-states mass, that of one band with both spins which would hold as many carriers as all their valleys do, is 21.6 mₑ. Two bands of one spin meet at the edge, to within 5 meV. The other spin's edge lies about 2.02 eV lower.", "The gap of these bands, 0.78 eV, is well under HSE06's, 2.84, so their edges may be other states than the real ones, or have other shapes.", "The conduction band may be cerium's 4f, which r²SCAN misplaces.", "The remaining notes are on the crystal's structure and ground state.", "The magnetic order is undecided, since the lowest states are too close to rank with confidence.", "The gap depends on the order: in r²SCAN and on the same k-points, another state, with opposed spins and no net moment, has a gap that is 0.08 eV wider."], "on_the_method": {"known_error": "We have no test on magnets or on bands as narrow as its electrons' and holes', whose masses depend strongly on the functional, and whose real carriers often hop as small polarons."}}, "run_times": {"this_property": ["r²SCAN single point with band energies, 6 runs (12 atoms, 160 k-points, spin-polarised): from 35 s (bands at 63 k-points) to 3.2 min (bands at 320 k-points) on 16 vCPUs, summing to 10 min.", "BoltzTraP2, band interpolation and Boltzmann transport (12 atoms, 16 bands, 573 irreducible k-points): 12 s on 4 vCPUs (AMD EPYC).", "Together these used 2.7 vCPU-hours."]}}